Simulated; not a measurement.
{"formula": "Na2HgIn2Cl6", "space_group": "C2/m", "property": "relaxed structure and formation energy", "method": {"name": "r²SCAN+rVV10", "program": "dft"}, "notes": ["The values with spin–orbit coupling rest on a further run, with no atom moved. All the others leave it out.", "The hull is built from a list of measured and predicted phases of these elements, in the same method. Most of those were relaxed by a learned potential and then loosely by DFT, which in a few left the potential's cell as it was.", "A label such as Cl1 counts that element's sites, in the structure's order.", "The formation energy is relative to bcc Na, solid Hg, fcc In and Cl₂ molecules.", "Our list of phases has no other structure of this formula, so none was compared.", "The gap of a halide in r²SCAN+rVV10 is typically 25 to 35% too narrow, by our tests."], "values": {"formation_energy_eV_per_atom": -1.418, "energy_above_hull_meV_per_atom": 84, "cohesive_energy_eV_per_atom": 2.89, "band_gap_eV": 2.67, "gap_is_direct": true, "least_direct_gap_eV": 2.67, "density_g_per_cm3": 3.57, "volume_Å3_per_atom": 29.11, "magnetic_order": "none", "formation_energy_with_spin_orbit_eV_per_atom": -1.41, "band_gap_with_spin_orbit_eV": 2.67, "least_direct_gap_with_spin_orbit_eV": 2.67, "dimensions_of_bonding": 3, "is_polar": false, "nearest_neighbours_Å": {"In–Cl": 2.45, "Na–Cl": 2.74, "Hg–In": 3.52}, "neighbours": {"Na": "6 Cl (2 at 2.74, 2 at 2.82 and 2 at 2.88 Å)", "Hg": "2 In at 3.52 Å (180° apart)", "In": "3 Cl at 2.45 Å, 1 In at 2.74 Å and 1 Hg at 3.52 Å [InCl₃, with angles of 97 and 105°]", "Cl1": "1 In at 2.45 Å and 2 Na at 2.88 Å", "Cl2": "1 In at 2.45 Å and 2 Na at 2.74 and 2.82 Å"}, "shortest_distances_of_other_pairs_Å": {"Na–Na": 3.65, "Na–In": 3.75}, "lowest_mixture_of_other_formulas": [{"formula": "Na3InCl6", "space_group": "P-31c", "share_of_atoms": 0.606, "formation_energy_eV_per_atom": -1.877, "structure_is_from": "the Materials Project"}, {"formula": "In7Cl9", "space_group": "Pa-3", "share_of_atoms": 0.242, "formation_energy_eV_per_atom": -1.137, "structure_is_from": "the Materials Project"}, {"formula": "Hg", "share_of_atoms": 0.091}, {"formula": "InCl3", "space_group": "C2/m", "share_of_atoms": 0.061, "formation_energy_eV_per_atom": -1.461, "structure_is_by_analogy": true}], "energy_above_that_mixture_meV_per_atom": 84}, "structure": {"cell": {"a": 7.146, "b": 10.637, "c": 8.459, "beta": 95.14}, "sites": [["Na", "4g", 0, 0.2841, 0], ["Hg", "2c", 0, 0, 0.5], ["In", "4i", 0.4395, 0, 0.3416], ["Cl", "4i", 0.3192, 0, 0.8472], ["Cl", "8j", 0.2372, 0.3174, 0.7664]], "relaxed_in": "r²SCAN+rVV10", "before_relaxation": {"source": "a calculated one from the Alexandria database", "space_group": "P-1", "cell": {"a": 7.255, "b": 7.477, "c": 9.681, "alpha": 109.63, "beta": 110.34, "gamma": 92.24}, "sites": [["Na", "2i", 0.3374, 0.728, 0.4677], ["Hg", "1a", 0, 0, 0], ["In", "2i", 0.4061, 0.4378, 0.8361], ["Cl", "2i", 0.0527, 0.4422, 0.7189], ["Cl", "2i", 0.4468, 0.3847, 0.2857], ["Cl", "2i", 0.4588, 0.1184, 0.6828]]}}, "notes_on_the_results": {"notes": ["DFT reaches this structure both by itself and after a learned potential has taken the relaxation's first steps. No distortion of lower symmetry was looked for, except any that an order of spins or orbitals brings, so the crystal may be unstable against one.", "The crystal's relaxation began in space group P-1 with 11 atoms in the primitive cell, and ended within 0.03 Å of the higher symmetry of space group C2/m.", "Through its 6 Cl, Na shares edges with 3 Na and 2 In, and corners with 2 In. Through its 3 Cl, In shares edges with 2 Na, and corners with 2 Na. That count leaves out Hg.", "No moments survive from a start with parallel spins.", "The band gap is direct, at the zone-boundary point k = (0, 0, 0.5). Here k is in the reciprocal axes of the conventional cell."], "on_the_method": {"known_error": "On compounds with a large volume per atom in our tests, it missed measured formation enthalpies by 0.06 eV per atom and volumes by 1.7% on average. Its competing phases and elements may have used any of our builds. Put on one zero, their energies agreed within 0.13 meV per atom in nine of ten, but about one magnetic run in fifty ended in another state."}}, "run_times": {"relaxation_and_ground_state": ["The learned potential PET-MAD, first guess at the structure, which DFT may not use (11 atoms): 15 s on 4 vCPUs (Intel Xeon).", "r²SCAN+rVV10 single point, 2 runs (11 atoms, 36 k-points, spin-polarised): 4 to 14 s each on 16 vCPUs.", "r²SCAN+rVV10 single point (11 atoms, 3×3×3 k-mesh): 15 s on 4 vCPUs (Intel Xeon).", "r²SCAN+rVV10 relaxation, 5 runs (11 atoms): from 7 s (40 k-points, 5 steps) to 27 s (18 k-points, 12 steps) on 16 vCPUs, summing to 83 s.", "r²SCAN+rVV10 single point with band energies, 2 runs (11 atoms, 40 k-points): 9 s (bands at 25 k-points) and 17 s (bands at 150 k-points) on 16 vCPUs (Intel Xeon).", "r²SCAN+rVV10+SOC single point with band energies (11 atoms, 3×3×3 k-mesh, bands at 13 k-points): 18 s on 16 vCPUs (Intel Xeon).", "Together these used 41 vCPU-minutes."]}}